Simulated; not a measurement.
{"formula": "Fe6CoNi", "space_group": "R-3m", "property": "plasma frequency and Fermi velocity", "method": {"name": "r²SCAN", "program": "The DFT code and BoltzTraP2 26.3.1", "known_error": "In our tests on 28 metals, its plasma frequencies missed the measured ones by 13% in the median and were mostly too high, most of all in the magnets Fe and FeSn, at 1.7 and 2.6 times the measured."}, "notes": ["BoltzTraP2 interpolated the bands from 663 irreducible k-points. The sums over the Fermi surface are at 300 K, without spin–orbit coupling. The plasma frequency is Drude's, unscreened. All electrons are taken to have one mean free path λ, which isn't calculated. Correlations that make electrons heavier are left out.", "These are the figures of the magnetic order that is given, and can change much with that order.", "The remaining notes are on the crystal's structure and ground state.", "r²SCAN puts the magnetic metals Cr, Fe and Co too low in energy beside many of their compounds, so one that has been made can seem unstable, most of all where that element is among its competing phases.", "r²SCAN can give a metal moments that are too large, or that the real one lacks, and can choose the wrong order."], "structure": {"cell": {"a": 4.02, "c": 19.723}, "sites": [["Fe", "6c", 0, 0, 0.124], ["Fe", "6c", 0, 0, 0.249], ["Fe", "6c", 0, 0, 0.374], ["Co", "3a", 0, 0, 0], ["Ni", "3b", 0, 0, 0.5]], "relaxed_in": "r²SCAN", "starting_structure": "a calculated one from the Alexandria database"}, "values": {"plasma_frequency_eV": 5.83, "rms_fermi_velocity_1e5_m_per_s": 8.18, "resistivity_times_mean_free_path_1e-16_ohm_m2": 13.6, "lowest_plasma_frequency_eV": 5.74, "highest_plasma_frequency_eV": 6.0, "resistivity_times_mean_free_path_along_best_axis_1e-16_ohm_m2": 12.4, "resistivity_times_mean_free_path_along_worst_axis_1e-16_ohm_m2": 14.3, "spin_polarisation_of_current_percent": 89}, "ground_state": {"method": "r²SCAN", "program": "dft", "energy_above_hull_meV_per_atom": 12, "magnetic_order": "ferromagnetic"}, "notes_on_the_results": {"notes": ["The plasma frequency is 5.74 eV in the ab plane and 6.00 along c, with a root mean square of 5.83.", "The resistivity times λ is 14.3 × 10⁻¹⁶ Ω m² in the ab plane and 12.4 along c, with a harmonic mean of 13.6.", "The mean plasma frequency is 5.67 eV for the majority spin and 1.37 eV for the minority spin, which add in squares. In these sums the two spins have 0.14 and 0.09 states per eV and atom, with root-mean-square velocities of 10.2 and 3.05 × 10⁵ m/s. With one relaxation time, the current's spin polarisation is 89%, in favour of the majority spin."]}, "run_times": {"this_property": ["r²SCAN single point with band energies, 6 runs (8 atoms, 864 k-points, spin-polarised): from 13 s (bands at 98 k-points) to 26 s (bands at 320 k-points) on 16 vCPUs, summing to 1.9 min.", "BoltzTraP2, band interpolation and Boltzmann transport, 3 runs (8 atoms, 12 bands): from 35 s (213 irreducible k-points) to 45 s (663 irreducible k-points) on 4 vCPUs (AMD EPYC), summing to 1.9 min.", "Together these used 39 vCPU-minutes."]}}